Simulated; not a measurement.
{"formula": "CaPtAs", "space_group": "I4_1md", "property": "vacancy", "of": {"defect": "As vacancy", "site": ["As", "4a", 0, 0, 0.8057], "charge": 0}, "method": {"name": "r²SCAN supercell, relaxed in a fixed cell", "program": "dft", "known_error": "In 25 pure metals the vacancy's energy was 0.3 eV from the measured one on average and up to 1.1 eV off; no alloy or metallic compound was checked, and of magnetic compounds only two oxides, whose O vacancies were 0.3 and 0.9 eV too high."}, "notes": ["It is in a supercell of 90 atoms that repeats every 9.4 Å.", "In the compound the chemical potential of As is at most its element's, and wherever it is lower, the vacancy costs less by as much.", "An element's sites are numbered in the order in which the structure lists them.", "The values leave out spin–orbit coupling."], "structure": {"cell": {"a": 4.193, "c": 43.923}, "sites": [["Ca", "4a", 0, 0, 0], ["Ca", "4a", 0, 0, 0.1663], ["Ca", "4a", 0, 0, 0.3328], ["Pt", "4a", 0, 0, 0.5276], ["Pt", "4a", 0, 0, 0.6936], ["Pt", "4a", 0, 0, 0.8613], ["As", "4a", 0, 0, 0.4721], ["As", "4a", 0, 0, 0.6385], ["As", "4a", 0, 0, 0.8057]], "relaxed_in": "r²SCAN", "starting_structure": "a calculated one from the Materials Project"}, "values": {"formation_energy_with_its_atom_put_in_its_element_eV": 2.25, "the_same_with_no_atom_moved_eV": 3.17, "element_as": "black As (space group Cmce, not its usual form)", "change_of_net_moment_muB": 0.0}, "ground_state": {"method": "r²SCAN", "program": "dft", "energy_above_hull_meV_per_atom": 7, "magnetic_order": "none"}, "notes_on_the_results": {"notes": ["Of the sites that DFT relaxed, the cheapest is As3.", "Relaxing moves the nearest atoms: 3 Pt by 0.86 Å inwards on average. The distances that shorten by 0.4 Å or more, to under 3.6 Å, are 3 Pt–Pt from 4.22 to 2.73 Å.", "A learned potential (PET-OMat) gave DFT its first guesses, and found no other low minimum by pushing the atoms around this vacancy. Also relaxed: As2 from its first guess, 0.26 eV higher (its largest move is Pt's 0.83 Å and its shortest new contact is Pt–Pt at 2.74 Å); As3 from the undistorted crystal, 0.65 eV higher (its largest move is Pt's 0.21 Å); As2 from the undistorted crystal, 0.75 eV higher (its largest move is Pt's 0.25 Å). That comparison is only on the relaxation's coarser k-points. A further site was relaxed only with that potential, which puts As1 higher, though it can misrank them.", "The remaining notes are on the crystal's structure and ground state.", "The crystal lies 7 meV per atom above another structure of this formula, one from Alexandria in space group I4_1md too but with its atoms arranged differently."]}, "run_times": {"this_property": ["The learned potential PET-OMat, relaxations of a supercell with a vacancy (89 atoms, 3 defect positions): 81 s on 16 vCPUs (AMD EPYC).", "r²SCAN relaxation in a fixed cell, 5 runs (9 k-points): from 2.1 min to 3.6 min (both of those: 89 atoms, 6 steps) on 16 vCPUs, summing to 15 min.", "r²SCAN single point, 12 runs: from 48 s (18 atoms, 360 k-points) to 11 min (89 atoms, 72 k-points) on 16 vCPUs, summing to 52 min.", "r²SCAN single point (18 atoms, 45 k-points): 64 s on 4 vCPUs (Intel Xeon).", "Together these used 18 vCPU-hours.", "Its runs, timed or not, include those on the perfect crystal, but not any shared ones behind its element's energy."]}}